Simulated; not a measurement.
{"formula": "ZnPdF6", "space_group": "R-3", "property": "point defect", "of": {"defect": "Pd on Zn's site"}, "method": {"name": "DD-RSH-CAM supercell at one k-point, with the atoms held where r²SCAN left them after a search in PBEsol, and corrected for its size", "program": "VASP 6.6.1, with our DFT code for the band gap and the permittivities, and pydefect 0.10.1 for the correction"}, "notes": ["Charges from +4 to −2 were calculated, in a supercell of 64 atoms whose images lie 9.9 Å apart. There, at one mean-value k-point, away from Γ, VASP relaxed 21 defect structures with PBEsol, and then, with r²SCAN, the best at each charge that the defect held. A relaxation stops, often at its first step in the second functional, once it is predicted to gain under 4 meV more in the first or 8 meV in the second, and that gain is counted. One that runs out of steps may have up to 50 meV left. The size correction (after Kumagai and Oba) uses a static permittivity of 6.0 to 7.0 by axis.", "VASP then ran DD-RSH-CAM on five of the defect's structures and on the perfect cell, with the atoms held. Those are the states that were stable in r²SCAN or might become so, with any other spin that lay lowest in PBEsol but that neither of the two could hold, and the hybrid hasn't tested any other charge. The valence-band top is the perfect cell's highest level, moved by r²SCAN's step from its k-point to the true top, and the gap of 6.7 eV is DD-RSH-CAM's by our DFT code. DD-RSH-CAM's share of exact exchange falls from 100% at short range to 28% at long range, which is the inverse of the crystal's electronic permittivity, and is half way between at 0.4 Å. Where a band edge is made of d levels whose shell isn't full, DD-RSH-CAM's gap can be far too wide: by 1 to 3 eV in the monoxides from MnO to NiO (Liu et al., 2020, J. Phys.: Condens. Matter 32, 015502). In our tests it is 0.7 eV too wide in TiO₂, whose shell is empty, and in LiCoO₂, whose cobalt has no moment, it is 6.5 eV where HSE06 gives 4.2.", "Where Pd has a partly filled d or f shell, its levels are less sure, since its structures and spins come from semilocal functionals, and a hybrid too can misplace such a shell.", "Each charge's spin was chosen at a k-point that splits degenerate levels, and in PBEsol unless another came close there, so a higher one may be the true one. Only the nearest neighbours are listed, so longer bonds may be left out.", "The remaining notes are on the crystal's structure and ground state.", "In our tests on compounds of Rh, Ir, Pd, Pt or Au with oxygen or a halogen, the gap in r²SCAN was typically 30 to 50% narrower than HSE06's, which may itself be too wide."], "caution": "Some of these results are doubtful; see the notes after them.", "values": {"host_band_gap_eV": 6.72, "stable_charges": [2, 1, 0, -1], "further_charges_may_be_stable": true, "transition_levels": [{"charges": "+2/+1", "above_valence_band_eV": 1.85, "below_conduction_band_eV": 4.87}, {"charges": "+1/0", "above_valence_band_eV": 3.26, "below_conduction_band_eV": 3.46}, {"charges": "0/-1", "above_valence_band_eV": 5.91, "below_conduction_band_eV": 0.81}]}, "structure": {"cell": {"a": 4.954, "c": 13.646}, "sites": [["Zn", "3a", 0, 0, 0], ["Pd", "3b", 0, 0, 0.5], ["F", "18f", 0.0102, 0.3594, 0.2485]], "relaxed_in": "r²SCAN", "starting_structure": "a measured one from the Crystallography Open Database"}, "ground_state": {"method": "r²SCAN", "program": "our DFT code", "energy_above_hull_meV_per_atom": 0, "magnetic_order": "none"}, "notes_on_the_results": {"notes": ["The study in r²SCAN has these doubts. At a charge of −2, but for the move of the conduction-band bottom to HSE06's, electrons are bound hardly more deeply than in the perfect crystal, if at all, and may lie on the host. So that charge isn't counted. The charge −1 misses being stable by 0.24 eV. But its electron is taken to move with the conduction-band bottom from r²SCAN to HSE06, which adds 0.46 eV, while those at −2 aren't, in much the same structure. So it may be stable, and its energy and levels aren't settled. Whether a charge more negative than 0 is stable isn't known, since that turns on an energy that this method can't give. The hybrid ran only on its structures, so a level beside a charge of −2 isn't settled here either.", "As the Fermi level rises through the gap, the defect's charge goes from +2 to +1, then 0, then −1. (+2/+1) lies 1.85 eV above the valence-band top and 4.87 eV below the conduction-band bottom. (+1/0) lies 3.26 eV above the valence-band top and 3.46 eV below the conduction-band bottom. (0/−1) lies 5.91 eV above the valence-band top and 0.81 eV below the conduction-band bottom.", "Counting from the valence-band top, the study from r²SCAN's energies, in HSE06's gap of 3.9 eV, has (+2/+1) at 1.00 eV; (+1/0) at 1.85 eV; (0/−2) at 3.73 eV. That puts (+2/+1) 2.87 eV, (+1/0) 2.02 eV and (0/−2) 0.13 eV below HSE06's conduction-band bottom. Not all of that study's levels are settled.", "At a charge of +2, it has 6 F at 1.97 Å, where Zn had 6 F at 2.01 Å. At a charge of +1, with one unpaired electron and 77% of the atoms' spin on one Pd, it has 6 F at 1.97 to 2.11 Å, where Zn had 6 F at 2.01 Å. At a charge of 0, with two unpaired electrons and 81% of the atoms' spin on one Pd, it has 6 F at 2.08 Å, where Zn had 6 F at 2.01 Å. At a charge of −1, with one unpaired electron and 81% of the atoms' spin on two Pd, it has 6 F at 2.09 Å, where Zn had 6 F at 2.01 Å.", "At a charge of −1, DD-RSH-CAM leaves a force of 2.5 eV/Å, net of any in the perfect cell, on an atom, so that state might gain up to some tenths of an eV by relaxing.", "In the study in r²SCAN, the last electron at a charge of −1 is bound hardly more deeply, if at all, than one that traps itself in the perfect crystal, which gains 0.69 eV with its self-interaction avoided. So it may belong or pass to the host, and that charge may not be stable."], "on_the_method": {"known_error": "This sort of defect wasn't checked systematically, but donors' levels deeper than 0.1 eV were 0.4 eV from measured ones on average, and anion vacancies' 0.2 eV."}}, "run_times": {"this_property": ["Our DFT code, r²SCAN DFPT permittivity and Born charges with their ground state (8 atoms, 196 k-points, further k-points of its own for the field's response): 8 s on 16 vCPUs (AMD EPYC).", "Our DFT code, RPA@r²SCAN dielectric matrix at one q-point with its ground state (8 atoms, 9 k-points, 868 empty bands, 150 eV screening cutoff): 11 s on 4 vCPUs (AMD EPYC).", "Our DFT code, DD-RSH-CAM single point (8 atoms, 100 k-points): 21 s on 16 vCPUs (AMD EPYC).", "Our DFT code, DD-RSH-CAM's screened stand-in single point with band energies (8 atoms, 100 k-points, bands at 1 k-point): 26 s on 16 vCPUs (AMD EPYC).", "Our DFT code, r²SCAN single point (8 atoms, 100 k-points): 5 s on 4 vCPUs (AMD EPYC).", "Our DFT code, HSE06 single point with band energies (8 atoms, 100 k-points, bands at 1 k-point): 22 s on 16 vCPUs (AMD EPYC).", "Our DFT code, r²SCAN single point with band energies (8 atoms, 6×6×6 k-mesh, bands at 4 k-points): 6 s on 4 vCPUs (AMD EPYC).", "Our DFT code, r²SCAN DFPT Γ-point phonons, permittivity and Born charges with their ground state (8 atoms, 196 k-points, further k-points of its own for the field's response): 17 s on 16 vCPUs (AMD EPYC).", "pydefect, finite-size charge corrections, 24 runs: 2 to 4 s each on 4 vCPUs, summing to 58 s.", "Its runs, timed or not, include those on the perfect crystal, and the semilocal search for the defect's structures."]}}